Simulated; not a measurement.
{"subject": "Diffusion of one Fe adatom at an A step (with a square microfacet) of Ti(0001)", "series": ["Adatoms at an A step (with a square microfacet) of Ti(0001), in which the adatom changes", "Fe adatoms at an A step (with a square microfacet) of metals' close-packed faces, in which the substrate's metal changes"], "substrate": "The cell has Ti₁₀₈ and one adatom, in 8.70 × 20.62 Å at 90°, and is 25.1 Å high. It was cut from the hcp crystal (a = 2.901 Å in PBEsol, and r²SCAN+rVV10's c/a of 1.580), with close-packed rows along x, and its lowest 54 atoms are held. The slab is the vicinal (1 0 -1 8) face, whose straight steps have no kinks and lie only four or five rows apart. In PBEsol the slab's moments of over 0.3 μB are of both signs. The clean slab was relaxed in each semilocal method, also from one random shake, which found nothing lower by over 0.02 eV. No other reconstruction was tried, whatever the real face does.", "method": {"PBEsol": "Plane-wave PAW in the DFT code, with a cutoff of 420 eV (the middle of a smooth one), 4 × 2 k-points shifted off Γ, Gaussian smearing of 0.15 eV extrapolated to zero, and a dipole correction. Spin is collinear, with a free moment. Each site and saddle is converged to 0.03 eV/Å on DFT's own forces, and each saddle's DFT curvature along its path is negative or nearly zero, unless a doubt says otherwise. Forces had an SCF tolerance of 1e-6 eV an atom, which is looser than the default. Each energy had the default, and the program's search for lower electronic states. In a magnetic slab that search keeps the order of the slab's moments.", "r²SCAN+rVV10": "Converged in the same way at its own lattice constant (+0.9%), with a cutoff of 510 eV. PBEsol's points didn't give its barriers, so it had a search of its own, from those paths.", "RPBE": "Converged in the same way at its own lattice constant (+2.3%), with a cutoff of 420 eV. PBEsol's points didn't give its barriers, so it had a search of its own, from those paths.", "search": "The learned potential PET-OMat-S v1.0.0, corrected to this case's 38 PBEsol points, proposed the structures. From 20 unlike places it found 7 sites and traced 10 paths between sites, and 4 exchanges with one surface atom, of which DFT followed the lowest if it came within about 0.6 eV of the hops. Every energy here is DFT's, but which sites a saddle joins, and the stability of each point in other directions, rest on that corrected potential.", "left_out": "The energies have no zero-point or thermal part, and no spin–orbit coupling. The cell is neutral, and the surface has no defects but those named."}, "known_errors": ["Against 5 measured barriers along steps, r²SCAN+rVV10's median error is 35% (0.27 eV), and against 10 measured Ehrlich–Schwoebel barriers it is 0.15 eV (120% of their mean size), with 0.68 eV the worst. PBEsol's are 39% and 136%, and RPBE's 30% and 98%. Always guessing the median measured value would err by 18% and 0.05 eV (44%), so both miss our marks. It was noticed afterwards that one measured descent probably counts from a trap at the step's brink. Counted so, r²SCAN+rVV10's median error falls to 0.10 eV (85%), which still misses. Real steps have kinks, at which descent can be easier. On flat faces, mostly of metals, r²SCAN+rVV10's barriers have a median error of 26% against 87 measurements, which misses our mark of 20%.", "Against 26 measured adsorption energies of metal atoms, nearly all on metals, r²SCAN+rVV10's median error is 26% (0.53 eV; always guessing the measured median gives 15%), and it binds too strongly in 21. That misses our mark of 10%.", "A harder search from other starts, begun on another potential, was made for 7 random cases of this sort (1 slower one had not ended, and may do worse). It changed none of 27 barriers by over 0.03 eV, and 1 more had a value in only one of the searches. Rearranged structures are only met by chance, and it met one over 0.1 eV below the usual search's lowest in none of those cases.", "In 4 random cases at steps, one more layer with a finer k-mesh and more vacuum changed barriers by a mean of 0.02 eV (4% of their mean size) and at most 0.05 eV, and adsorption energies by a mean of 0.01 eV (1% or less of their mean size) and at most 0.01 eV. It changed one case's Ehrlich–Schwoebel barriers by more, from +0.09 to -0.06 eV by a hop, and from -0.07 to -0.16 by exchange. Wider terraces weren't tried. "], "meanings": "An adsorption energy is from the clean slab and the free atom, and is negative where the atom binds. The terrace's hop runs along the step, between the first and second rows behind the edge's own. A barrier for descending counts from the lowest site at the brink, or from the terrace's if the brink has none. An Ehrlich–Schwoebel barrier is the descent's saddle less that of the terrace's hop. In an exchange the adatom takes the place of an atom of the edge, and pushes it out to the step's foot. Exchange on the terrace and along the foot isn't covered, though on some (100) faces it is the terrace's easier move.", "doubts": ["Some of these results are doubtful; see the notes after them."], "energies_eV": {"barrier for hopping on the terrace": {"PBEsol": 0.304, "RPBE": 0.202}, "barrier for hopping along the step's foot": {"PBEsol": 0.566, "r²SCAN+rVV10": 0.424, "RPBE": 0.539}, "barrier for descending by exchange": {"r²SCAN+rVV10": 0.211}, "Ehrlich–Schwoebel barrier, by exchange": {"RPBE": 0.001}, "energy at the step's foot, from the terrace": {"PBEsol": -0.755, "RPBE": -0.725}, "adsorption energy at the step's foot": {"PBEsol": -5.904, "r²SCAN+rVV10": -4.638, "RPBE": -4.469}, "adsorption energy in the rearranged structure": {"PBEsol": -6.009}}, "not_found": ["r²SCAN+rVV10 has no barrier for hopping on the terrace, as its search found no stable site or no path for that."], "agreement_between_methods": ["The barrier for hopping along the step's foot spans 0.142 eV among these 3 methods, or 28% of their mean size.", "The adsorption energy at the step's foot spans 1.435 eV among these 3 methods, or 29% of their mean size.", "Of descent by a hop and descent by exchange, descent by exchange is lower in r²SCAN+rVV10, while the two lie within 0.02 eV in PBEsol and RPBE."], "rates_per_second": {"about": "At 25, 100, 250 and 400 °C, for crossing one copy of that saddle from the site that its barrier counts from, by transition-state theory with no tunnelling or recrossing. Every method takes PBEsol's prefactors, which treat the adatom alone, on a held slab, as a quantum harmonic oscillator. The prefactors haven't been checked against measurements, and an error of 0.1 eV in a barrier changes a rate 49-fold at 25 °C and 5.6-fold at 400 °C.", "hopping on the terrace": {"prefactor": "2.4e12, 2.4e12, 2.4e12, 2.4e12 (from vibrations of 2.2, 3.4 and 7.8 THz at the site, and 3.3 and 7.3 THz across the saddle)", "PBEsol": "1.8e7, 1.9e8, 2.8e9, 1.3e10", "RPBE": "9.3e8, 4.5e9, 2.7e10, 7.3e10", "fastest_over_slowest": "53, 24, 9.6, 5.8"}, "hopping along the step's foot": {"prefactor": "4.4e12, 4.4e12, 4.4e12, 4.4e12 (from vibrations of 4.3, 4.4 and 5.8 THz at the site, and 3.5 and 7.3 THz across the saddle)", "PBEsol": "1.2e3, 1.0e5, 1.6e7, 2.5e8", "r²SCAN+rVV10": "3.0e5, 8.3e6, 3.6e8, 2.9e9", "RPBE": "3.4e3, 2.3e5, 2.8e7, 4.0e8", "fastest_over_slowest": "2.5e2, 83, 23, 12"}, "descending by a hop": {"prefactor": "2.4e12, 2.4e12, 2.4e12, 2.4e12 (assumed to be that for hopping on the terrace, so these rates may be tenfold off or more)", "PBEsol": "7.5e6, 9.5e7, 1.7e9, 8.7e9", "r²SCAN+rVV10": "2.7e4, 1.1e6, 7.1e7, 7.2e8", "RPBE": "2.1e5, 5.4e6, 2.2e8, 1.8e9", "fastest_over_slowest": "2.7e2, 88, 24, 12"}, "descending by exchange": {"prefactor": "2.4e12, 2.4e12, 2.4e12, 2.4e12 (assumed to be that for hopping on the terrace, so these rates may be tenfold off or more)", "PBEsol": "7.5e6, 9.5e7, 1.7e9, 8.7e9", "r²SCAN+rVV10": "6.5e8, 3.4e9, 2.2e10, 6.3e10", "RPBE": "2.1e5, 5.4e6, 2.2e8, 1.8e9", "fastest_over_slowest": "3.2e3, 6.2e2, 99, 35"}}, "sites_and_saddles_in_PBEsol": {"terrace site": {"nearest_neighbours_A": "2 Ti at 2.16, 1 Ti at 2.45", "distance_beyond_the_edge's_row_A": -4.55, "height_over_the_edge's_row_A": 1.58, "most_displaced_atom_of_the_slab": "Ti, by 0.21 Å", "adatom's_Hirshfeld_moment_muB_along_the_top_layer's": 0.01, "change_in_the_work_function_eV": -0.03, "atoms_around_the_adatom_A": "Fe 0.00 0.00 0.00; Ti 1.42 -0.08 -1.62; Ti -1.42 -0.08 -1.62; Ti 0.00 2.26 -0.94; Ti 0.00 -2.46 -1.87; Ti 2.85 2.42 -0.95; Ti -2.86 2.42 -0.95; Ti 0.00 -0.43 -3.93; Ti 1.45 2.09 -3.30; Ti -1.45 2.08 -3.30"}, "saddle on the terrace": {"energy_over_the_terrace_site_eV": 0.304, "nearest_neighbours_A": "1 Ti at 2.06, 2 Ti at 2.38", "distance_beyond_the_edge's_row_A": -3.74, "height_over_the_edge's_row_A": 1.56, "most_displaced_atom_of_the_slab": "Ti, by 0.27 Å", "adatom's_Hirshfeld_moment_muB_along_the_top_layer's": -0.01, "change_in_the_work_function_eV": -0.03, "adatom's_rough_share_of_the_motion_along_the_path": 0.66, "atoms_around_the_adatom_A": "Fe 0.00 0.00 0.00; Ti 0.00 -0.77 -1.91; Ti 1.38 1.62 -1.06; Ti -1.38 1.62 -1.06; Ti 2.85 -0.90 -1.54; Ti -2.85 -0.90 -1.54; Ti 0.00 1.40 -3.54; Ti 0.00 4.02 -0.67"}, "site at the brink": {"energy_over_the_terrace_site_eV": -0.159, "nearest_neighbours_A": "1 Ti at 2.09, 1 Ti at 2.21, 1 Ti at 2.38", "distance_beyond_the_edge's_row_A": -1.29, "height_over_the_edge's_row_A": 1.48, "most_displaced_atom_of_the_slab": "Ti, by 0.20 Å", "adatom's_Hirshfeld_moment_muB_along_the_top_layer's": -0.01, "change_in_the_work_function_eV": 0.01, "atoms_around_the_adatom_A": "Fe 0.00 0.00 0.00; Ti 0.29 1.72 -1.14; Ti -1.11 -0.71 -1.78; Ti 1.66 -0.71 -1.56; Ti -2.48 1.44 -1.06; Ti 3.23 1.49 -1.11; Ti 0.31 -3.24 -2.09; Ti -1.12 1.42 -3.48; Ti 1.79 1.33 -3.41; Ti 0.37 -1.22 -3.98"}, "saddle of the descent by a hop": {"energy_over_the_terrace_site_eV": 0.168, "nearest_neighbours_A": "1 Ti at 2.11, 1 Ti at 2.32, 1 Ti at 2.43, 1 Ti at 2.49", "distance_beyond_the_edge's_row_A": -0.85, "height_over_the_edge's_row_A": 1.22, "most_displaced_atom_of_the_slab": "Ti, by 0.63 Å", "adatom's_Hirshfeld_moment_muB_along_the_top_layer's": 0.31, "change_in_the_work_function_eV": -0.02, "adatom's_rough_share_of_the_motion_along_the_path": 0.32, "atoms_around_the_adatom_A": "Fe 0.00 0.00 0.00; Ti 0.80 1.72 -0.92; Ti -0.87 -1.35 -1.67; Ti -2.01 1.07 -0.84; Ti 1.83 -0.95 -1.39; Ti -0.57 0.83 -3.21; Ti 3.69 1.05 -1.01; Ti 2.26 0.94 -3.27; Ti -3.67 -1.23 -1.38"}, "site at the step's foot": {"energy_over_the_terrace_site_eV": -0.755, "nearest_neighbours_A": "2 Ti at 2.24, 2 Ti at 2.33", "distance_beyond_the_edge's_row_A": 1.84, "height_over_the_edge's_row_A": -0.5, "most_displaced_atom_of_the_slab": "Ti, by 0.14 Å", "adatom's_Hirshfeld_moment_muB_along_the_top_layer's": -0.02, "change_in_the_work_function_eV": 0.07, "atoms_around_the_adatom_A": "Fe 0.00 0.00 0.00; Ti -1.48 0.32 -1.66; Ti 1.48 0.32 -1.66; Ti 1.44 -1.82 0.17; Ti -1.45 -1.82 0.16; Ti 0.00 2.68 -1.03; Ti 0.00 -2.03 -2.10; Ti 0.00 1.59 -3.64; Ti -2.94 2.78 -1.02; Ti 2.94 2.78 -1.02; Ti 2.85 -2.19 -2.14; Ti -2.85 -2.19 -2.14"}, "saddle along the step's foot": {"energy_over_the_terrace_site_eV": -0.189, "nearest_neighbours_A": "1 Ti at 2.12, 1 Ti at 2.32, 1 Ti at 2.33", "distance_beyond_the_edge's_row_A": 3.04, "height_over_the_edge's_row_A": -0.71, "most_displaced_atom_of_the_slab": "Ti, by 0.32 Å", "adatom's_Hirshfeld_moment_muB_along_the_top_layer's": 0.05, "change_in_the_work_function_eV": 0.04, "adatom's_rough_share_of_the_motion_along_the_path": 0.69, "atoms_around_the_adatom_A": "Fe 0.00 0.00 0.00; Ti -0.02 -0.87 -1.93; Ti 1.39 1.48 -1.12; Ti -1.42 1.48 -1.11; Ti -0.01 -2.82 -0.10; Ti 2.78 -0.97 -1.58; Ti -2.82 -0.97 -1.59; Ti 1.52 0.45 -3.72; Ti -1.56 0.45 -3.71; Ti -0.02 4.12 -0.58; Ti -0.02 2.83 -3.07"}, "rearranged structure": {"energy_over_the_terrace_site_eV": -0.86, "nearest_neighbours_A": "1 Ti at 2.30, 1 Ti at 2.33, 1 Ti at 2.37, 1 Ti at 2.38, 1 Ti at 2.39, 1 Ti at 2.42", "distance_beyond_the_edge's_row_A": -0.54, "height_over_the_edge's_row_A": -0.34, "most_displaced_atom_of_the_slab": "Ti, by 1.87 Å, with its neighbours 1 Fe at 2.37, 1 Ti at 2.51, 1 Ti at 2.58, 1 Ti at 2.76 Å", "adatom's_Hirshfeld_moment_muB_along_the_top_layer's": -0.03, "change_in_the_work_function_eV": -0.12, "atoms_around_the_adatom_A": "Fe 0.00 0.00 0.00; Ti 1.50 -1.74 0.00; Ti 1.98 1.13 0.46; Ti -1.12 1.93 0.79; Ti -1.51 -1.83 0.16; Ti -1.59 0.29 -1.76; Ti 1.38 0.25 -1.97; Ti 0.11 2.65 -1.28; Ti -0.10 -2.19 -2.18; Ti -3.22 0.47 0.46; Ti -2.89 2.62 -1.22; Ti -0.08 1.57 -3.86"}}, "clean_surface": {"work_function_eV": {"PBEsol": 4.03, "r²SCAN+rVV10": 3.87, "RPBE": 3.72}, "largest_Hirshfeld_moment_of_an_atom_muB": {"PBEsol": 0.54, "r²SCAN+rVV10": 1.8, "RPBE": 1.23}}, "free_atom": {"moment_muB": {"PBEsol": 4.0, "r²SCAN+rVV10": 4.0, "RPBE": 4.0}}, "notes_on_the_results": {"doubts": ["The search met a structure in which the atom has gone beneath the surface, or displaced or reacted with its atoms, and which is 0.10 eV lower in PBEsol. So any barriers are those of a metastable adatom. In PBEsol that structure is the exchange's end.", "The separate search in RPBE gave a lower barrier for hopping on the terrace. Its saddle isn't quite PBEsol's, so the difference may be a missed path's, and not the functional's.", "The separate search in r²SCAN+rVV10 gave a lower barrier for hopping along the step's foot. Its saddle isn't quite PBEsol's, so the difference may be a missed path's, and not the functional's.", "The separate search in r²SCAN+rVV10 gave a lower barrier for descending by exchange. Its saddle isn't quite PBEsol's, so the difference may be a missed path's, and not the functional's.", "For the terrace site, site at the step's foot and saddle along the step's foot, the program warned in PBEsol that it couldn't confirm the electronic state as the lowest.", "For the saddle of the descent by a hop, the program warned in RPBE of reoriented spins.", "The methods give the adatom unlike spins at its lowest site, with 0.0 μB in PBEsol, 1.9 μB in r²SCAN+rVV10 and 0.8 μB in RPBE."]}, "run_times": ["r²SCAN+rVV10 relaxation of a bulk metal in the DFT code (2 atoms): 12 s on 8 vCPUs (AMD EPYC).", "r²SCAN+rVV10 relaxation of a clean slab (108 atoms): 258 s on one H100.", "PBEsol relaxation of a bulk metal in the DFT code (2 atoms): 9 s on 8 vCPUs (AMD EPYC).", "PBEsol relaxation of a clean slab (108 atoms): 36 s on one H100.", "PBEsol relaxation of a clean slab (108 atoms): 3,318 s on 16 vCPUs (Intel Xeon 6975P-C).", "search for sites and paths on the learned potential PET-OMat-S v1.0.0 (109 atoms): 565 s on 8 vCPUs (Intel Xeon).", "PBEsol single points that steer the search in the DFT code, 8 runs (109 atoms): 51 to 138 s each on one H100.", "search for sites and paths on the learned potential PET-OMat-S v1.0.0, corrected to the DFT points so far, 13 runs (109 atoms): 318 to 1,513 s each on 8 vCPUs (AMD EPYC, Intel Xeon).", "PBEsol points that settle a minimum, and its search for lower states, in the DFT code, 4 runs (109 atoms): 98 to 129 s each on one H100.", "PBEsol points that settle a saddle, and its search for lower states, in the DFT code, 4 runs (109 atoms): 127 to 165 s each on one H100.", "PBEsol single point of a clean slab, with the search for lower states, in the DFT code (108 atoms): 70 s on one H100.", "PBEsol states of a free atom in the DFT code (1 atoms): 20 s on 8 vCPUs (AMD EPYC).", "PBEsol single points for the adatom's vibrations in the DFT code, 4 runs (109 atoms): 62 to 84 s each on one H100.", "r²SCAN+rVV10 single point of a clean slab, with the search for lower states, in the DFT code (108 atoms): 68 s on one H100.", "r²SCAN+rVV10 states of a free atom in the DFT code (1 atoms): 74 s on 8 vCPUs (AMD EPYC).", "r²SCAN+rVV10 points that settle a minimum, and its search for lower states, in the DFT code, 7 runs (109 atoms): 108 to 327 s each on one H100.", "r²SCAN+rVV10 points that settle a saddle, and its search for lower states, in the DFT code, 11 runs (109 atoms): 119 to 248 s each on one H100.", "r²SCAN+rVV10 single points that steer the search in the DFT code, 9 runs (109 atoms): 40 to 110 s each on one H100.", "RPBE relaxation of a bulk metal in the DFT code (2 atoms): 9 s on 8 vCPUs (AMD EPYC).", "RPBE relaxation of a clean slab, 2 runs (108 atoms): 24 to 63 s each on one H100.", "RPBE single point of a clean slab, with the search for lower states, in the DFT code (108 atoms): 40 s on one H100.", "RPBE states of a free atom in the DFT code (1 atoms): 76 s on 8 vCPUs (AMD EPYC).", "RPBE points that settle a minimum, and its search for lower states, in the DFT code, 4 runs (109 atoms): 78 to 211 s each on one H100.", "RPBE points that settle a saddle, and its search for lower states, in the DFT code, 10 runs (109 atoms): 92 to 330 s each on one H100.", "RPBE single points that steer the search in the DFT code, 5 runs (109 atoms): 27 to 84 s each on one H100."]}